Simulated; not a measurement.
{"formula": "Ba3PbCl8", "space_group": "I4/mmm", "property": "refractive index and optical absorption", "method": {"name": "r²SCAN+rVV10 by independent particles, moved to HSE06's gap, without excitons, local fields, phonons or spin–orbit coupling", "program": "dft", "known_error": "In our tests on 54 crystals with direct gaps over 1.2 eV, it missed the refractive index measured below the gap by 3% on average, while Abbe numbers were about a quarter too high, and absorption near the edge was often only half the measured."}, "notes": ["The onsets share the error of HSE06's gap. In our tests on ten halides of Tl or Pb, HSE06 without spin–orbit coupling missed the measured gap by 0.3 eV on average, either way.", "In our tests on five halides of Tl or Pb, HSE06's gap with the coupling was 0.4 to 1.0 eV narrower than the measured one.", "Coordinates of k are in the reciprocal axes of the conventional cell.", "The remaining notes are on the crystal's structure and ground state.", "Without spin–orbit coupling, the gap in r²SCAN+rVV10 of a halide of Tl or Pb is typically about 10% too narrow.", "With spin–orbit coupling a gap in r²SCAN+rVV10 is usually too narrow, so it needn't be nearer the real one than the gap without."], "caution": "Some of these results are doubtful; see the notes after them.", "values": {"refractive_index_at_long_wavelengths": 1.8, "electronic_permittivity": 3.25, "refractive_index_at_589_nm": 1.84, "birefringence_at_long_wavelengths": 0.0, "birefringence_at_589_nm": 0.0, "abbe_number": 33, "onset_of_direct_absorption_at_1_per_μm_eV": 5.76, "onset_above_band_gap_eV": 0.27, "onset_of_direct_absorption_at_10_per_μm_eV": 5.79, "direct_absorption_at_589_nm_per_μm": 0, "efficiency_of_an_ideal_solar_cell_0.5_μm_thick_by_direct_absorption_percent": 0.0}, "structure": {"cell": {"a": 7.208, "c": 14.403}, "sites": [["Ba", "2a", 0, 0, 0], ["Ba", "4d", 0, 0.5, 0.25], ["Pb", "2b", 0, 0, 0.5], ["Cl", "16m", 0.2442, 0.2442, 0.3776]], "relaxed_in": "r²SCAN+rVV10", "starting_structure": "a calculated one, made by putting other elements into a structure from the Materials Project or the Crystallography Open Database and relaxing it with the learned potential PET-OMat"}, "ground_state": {"method": "r²SCAN+rVV10", "program": "dft", "energy_above_hull_meV_per_atom": 26, "magnetic_order": "none"}, "notes_on_the_results": {"notes": ["Every transition is moved up by 0.70 eV, which makes the least direct gap 5.76 eV, as in HSE06. The band gap in HSE06 is 5.49 eV, and without phonons nothing is absorbed between the two.", "The transition across r²SCAN+rVV10's least direct gap, at the zone-boundary point k = (0.5, 0, 0.5), is allowed: its Kane energy 2|p|²/m is 1.72 eV, as a mean over polarisations (2.5 across c and 0.23 along c). Another strong transition lies only 0.06 eV higher, and isn't counted.", "The polarisations' onsets lie close together: their spread, from where one reaches 1 per μm to where all do, is 0.02 eV.", "Up to 13 eV, the mean ε₂, smoothed by 0.1 eV, has peaks of 5.1 at 6.2 eV, 3.6 at 7.5 eV, 5.0 at 9.1 eV and 3.1 at 11.4 eV.", "Spin–orbit coupling, which is left out, narrows the least direct gap by 0.87 eV, and may move the onsets by as much."]}, "run_times": {"this_property": ["HSE06 single point with band energies (12 atoms, 16 k-points, bands at 5 k-points): 20 s on 16 vCPUs (Intel Xeon).", "r²SCAN+rVV10 single point with independent-particle optics (12 atoms, 75 k-points, 131 bands, k·p interpolation between the k-points): 83 s on 4 vCPUs (Intel Xeon).", "r²SCAN+rVV10 single point with independent-particle optics (12 atoms, 75 k-points, 1 k-point for the optics, 51 empty bands): 35 s on 4 vCPUs (Intel Xeon).", "Together these used 13 vCPU-minutes."]}}